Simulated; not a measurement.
{"property": "how strain changes a point defect's energies", "host": "fcc Rh", "formula": "Rh", "defect": "Ir on a site of Rh", "symbol": "Ir_Rh", "method": "Plane-wave PAW DFT, in a supercell of 108 sites with 6×6×6 k-points, Methfessel–Paxton smearing of 0.2 eV and the defect's own symmetry, at 0 K and without vibrations, dispersion or spin–orbit coupling. It started on that site and was rattled and relaxed, and no other site was searched. PBEsol relaxed the atoms to 0.005 eV/Å without strain, and to 0.01 at each strain of the series. r²SCAN and RPBE each moved the atoms again, without strain. Each method has its own lattice and elastic constants, and its cutoff's middle is 390 eV in PBEsol, 570 eV in r²SCAN and 390 eV in RPBE. Each relaxed cell was searched for lower electronic states of that symmetry. A strained one starts from the unstrained structure and magnetic order, so another form may come lower under strain. Dipoles come from the stress less the perfect supercell's, averaged over the defect's own symmetry.", "known_error": "On about 4×4×4 k-points the main method (PBEsol, or RPBE in Fe, Co and Ni) missed 63 measured volumes of solutes and vacancies in elemental metals by just over 25% of their mean size on average, with every clear sign right, which narrowly fails a mark that was set beforehand. It was worst in iron and for both vacancies that were checked, whose contractions came out about twice the measured ones. No compound was checked. The series' departures from straight lines depend on the k-mesh, and are unsure.", "definitions": "Strain and stress are positive in tension. The conventional cell's a lies along x and its b in the plane of x and y, and tensors are listed as xx, yy, zz, yz, xz and xy. The elastic dipole is minus the formation energy's slope in the strain, with the atoms' chemical potentials fixed. The relaxation volume is that energy's slope in the pressure, where 1 Å³ is 6.24 meV/GPa. It's the crystal's change of volume at a fixed number of sites. An atom's listed neighbours are only its nearest, and may leave out bonds that are over about a tenth longer. Under biaxial strain the crystal is a film on the named plane with a free face, and under uniaxial stress a bar along the named direction with free sides, both by linear elasticity.", "notes": [], "host_crystal": {"space_group": "Fm-3m", "a_b_c_Å": {"PBEsol": [3.78, 3.78, 3.78], "r²SCAN": [3.8, 3.8, 3.8], "RPBE": [3.853, 3.853, 3.853]}, "volume_per_atom_Å3": {"PBEsol": 13.5, "r²SCAN": 13.72, "RPBE": 14.3}, "bulk_modulus_GPa": {"PBEsol": 296, "r²SCAN": 282, "RPBE": 239}, "elastic_constants_in_PBEsol_GPa": {"C11": 473, "C12": 208, "C44": 214}}, "structure_in_PBEsol": {"point_group_within_0.04_Å": "m-3m", "in_words": "One Ir has 12 Rh at 2.67 Å, and lies on a site of Rh, which in the perfect crystal has 12 neighbours at a mean 2.67 Å.", "nearest_atoms_Å": ["Ir 0.00 0.00 0.00", "Rh 1.89 1.89 0.00", "Rh 1.89 0.00 1.89", "Rh 1.89 0.00 -1.89", "Rh -1.89 1.89 0.00", "Rh -1.89 -1.89 0.00", "Rh 0.00 -1.89 -1.89", "Rh -1.89 0.00 1.89", "Rh 0.00 1.89 1.89", "Rh 0.00 -1.89 1.89", "Rh 1.89 -1.89 0.00", "Rh -1.89 0.00 -1.89", "Rh 0.00 1.89 -1.89"]}, "Bader_charges_and_volumes_in_PBEsol": "Ir -0.11 e and 14.8 Å³", "elastic_dipole_eV": {"PBEsol": [0.9, 0.9, 0.9, 0.0, 0.0, 0.0], "r²SCAN": [0.8, 0.8, 0.8, 0.0, 0.0, 0.0], "RPBE": [0.4, 0.4, 0.4, 0.0, 0.0, 0.0]}, "relaxation_volume_Å3": {"PBEsol": 0.5, "r²SCAN": 0.4, "RPBE": 0.3}, "slopes_of_the_formation_energy": {"meV_per_%_of_biaxial_strain": {"(1 1 1)": {"PBEsol": -14, "r²SCAN": -12, "RPBE": -6}}, "meV_per_%_of_strain_under_uniaxial_stress": {"[1 0 0]": {"PBEsol": -4, "r²SCAN": -3, "RPBE": -2}}}, "agreement_of_the_methods": "Each of the defect's volumes and slopes has 3 methods. Of the 1 that aren't close to zero, they agree on every sign, and their range is a median 55% of the largest size.", "series_in_PBEsol": {"hydrostatic_pressure": {"volume_change_%": [-1.5, 0.0, 1.5], "pressure_GPa": [4.63, 0.0, -4.26], "defect": {"change_in_formation_energy_meV": [16, 0, -13], "mean_distance_from_Ir_to_its_12_nearest_Rh_Å": [2.657, 2.67, 2.683]}}, "biaxial_strain_on_(1 1 1)": {"strain_%": [-2.0, -1.0, 0.0, 1.0, 2.0], "stress_GPa": [-14.8, -6.96, 0.0, 6.14, 11.53], "volume_change_per_unit_strain": 1.47, "defect": {"change_in_formation_energy_meV": [39, 17, 0, -11, -18], "mean_distance_from_Ir_to_its_12_nearest_Rh_Å": [2.645, 2.657, 2.67, 2.682, 2.695]}}, "uniaxial_stress_along_[1 0 0]": {"strain_%": [-1.0, 0.0, 1.0], "stress_GPa": [-3.49, 0.0, 3.43], "volume_change_per_unit_strain": 0.39, "defect": {"change_in_formation_energy_meV": [4, 0, -3], "mean_distance_from_Ir_to_its_12_nearest_Rh_Å": [2.667, 2.67, 2.673]}}}, "run_times": ["PBEsol relaxation, in the DFT code (108 atoms): 38 s on 32 vCPUs (Intel Xeon).", "PBEsol relaxation and search for lower states of the perfect supercell, in the DFT code (108 atoms): 90 s on 32 vCPUs (AMD EPYC).", "PBEsol relaxation and search for lower states, in the DFT code (108 atoms): 378 s on 32 vCPUs (Intel Xeon).", "PBEsol relaxations and searches for lower states under strain of the perfect supercell, in the DFT code, 3 runs (108 atoms): 235 to 547 s each on 32 vCPUs (AMD EPYC).", "PBEsol relaxations and searches for lower states under strain, in the DFT code, 3 runs (108 atoms): 665 to 1,556 s each on 32 vCPUs (AMD EPYC, Intel Xeon).", "r²SCAN relaxation and search for lower states of the perfect supercell, in the DFT code (108 atoms): 210 s on 32 vCPUs (AMD EPYC).", "r²SCAN relaxation and search for lower states, in the DFT code (108 atoms): 579 s on 32 vCPUs (Intel Xeon).", "RPBE relaxation and search for lower states of the perfect supercell, in the DFT code (108 atoms): 82 s on 32 vCPUs (AMD EPYC).", "RPBE relaxation and search for lower states, in the DFT code (108 atoms): 797 s on 32 vCPUs (Intel Xeon)."]}